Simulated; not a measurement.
{"formula": "Sc2Ti2N3", "space_group": "C2/m", "property": "relaxed structure and formation energy", "method": {"name": "r²SCAN", "program": "dft", "known_error": "On compounds other than oxides and halides in our tests, it missed measured formation enthalpies by 0.06 eV per atom and volumes by 1.6% on average. Its competing phases and elements may have used any of our builds. Put on one zero, their energies agreed within 0.13 meV per atom in nine of ten, but about one magnetic run in fifty ended in another state."}, "notes": ["A learned potential took the relaxation's first steps, and DFT finished it. No distortion of lower symmetry was looked for, except any that an order of spins or orbitals brings, so the crystal may be unstable against one.", "The hull is built from a list of measured and predicted phases of these elements, in the same method. Most of those were relaxed by a learned potential and then loosely by DFT, which in a few left the potential's cell as it was.", "In our tests the cohesive energies of 22 transition metals missed by 0.4 eV per atom on average, and a compound carries its elements' errors in proportion.", "The states at the Fermi level are averaged over about 0.1 eV.", "A label such as N1 counts that element's sites, in the structure's order.", "The formation energy is relative to hcp Sc (ferromagnetic in r²SCAN, unlike the real metal; the moments lower that metal by about 40 meV per Sc atom), ω-Ti (lower in r²SCAN than its usual form) and N₂ molecules.", "Our list of phases has no other structure of this formula, so none was compared."], "values": {"formation_energy_eV_per_atom": -1.829, "energy_above_hull_meV_per_atom": 41, "cohesive_energy_eV_per_atom": 6.37, "band_gap_eV": 0.0, "states_at_fermi_level_per_eV_per_atom": 0.38, "unenhanced_sommerfeld_coefficient_mJ_per_K2_per_mol_of_atoms": 0.9, "density_g_per_cm3": 4.5, "volume_Å3_per_atom": 11.99, "magnetic_order": "none", "dimensions_of_bonding": 3, "is_polar": false, "nearest_neighbours_Å": {"Ti–N": 2.06, "Sc–N": 2.21}, "neighbours": {"Sc": "5 N (1 at 2.21, 2 at 2.25 and 2 at 2.26 Å), 7 Ti (3 at 2.99, 2 at 3.11 and 2 at 3.16 Å) and 5 Sc (2 at 3.13, 2 at 3.19 and 1 at 3.24 Å)", "Ti": "4 N (1 at 2.06, 2 at 2.07 and 1 at 2.08 Å), 4 Ti (2 at 2.86 and 2 at 3.13 Å) and 7 Sc (3 at 2.99, 2 at 3.11 and 2 at 3.16 Å)", "N1": "2 Ti at 2.06 Å and 4 Sc at 2.25 Å", "N2": "3 Ti (2 at 2.07 and 1 at 2.08 Å) and 3 Sc (1 at 2.21 and 2 at 2.26 Å)"}, "lowest_mixture_of_other_formulas": [{"formula": "ScN", "space_group": "Fm-3m", "share_of_atoms": 0.571, "formation_energy_eV_per_atom": -2.18, "structure_is_from": "the Materials Project"}, {"formula": "Ti2N", "space_group": "P4_2/mnm", "share_of_atoms": 0.429, "formation_energy_eV_per_atom": -1.458, "structure_is_from": "the Materials Project"}], "energy_above_that_mixture_meV_per_atom": 41}, "structure": {"cell": {"a": 10.532, "b": 3.128, "c": 5.279, "beta": 105.12}, "sites": [["Sc", "4i", 0.3814, 0, 0.143], ["Ti", "4i", 0.1427, 0, 0.3505], ["N", "2a", 0, 0, 0], ["N", "4i", 0.2488, 0, 0.7427]], "relaxed_in": "r²SCAN", "before_relaxation": {"source": "a calculated one from the Alexandria database", "space_group": "C2/m", "cell": {"a": 10.571, "b": 3.14, "c": 5.312, "beta": 105.1}, "sites": [["Sc", "4i", 0.381, 0, 0.1406], ["Ti", "4i", 0.1429, 0, 0.3505], ["N", "2a", 0, 0, 0], ["N", "4i", 0.2481, 0, 0.7425]]}}, "notes_on_the_results": {"notes": ["Through its 5 N, Sc shares edges with 5 Sc and 3 Ti, and corners with 2 Sc (Sc–N–Sc 180°) and 7 Ti. Through its 4 N, Ti shares edges with 3 Sc and 2 Ti, and corners with 7 Sc and 3 Ti (Ti–N–Ti 98 to 180°).", "The relaxed crystal is itself among the listed phases, one from Alexandria.", "No lower state came from starting with parallel or opposed spins."]}, "run_times": {"relaxation_and_ground_state": ["The learned potential PET-MAD, first guess at the structure, which DFT may not use (7 atoms): 15 s on 4 vCPUs (AMD EPYC).", "r²SCAN single point, 9 runs (7 atoms): from 7 s (432 k-points, light settings) to 18 s (432 k-points, spin-polarised, light settings) on 4 vCPUs (AMD EPYC), summing to 1.8 min.", "r²SCAN single point, 4 runs (14 atoms, spin-polarised, light settings): from 6 s to 13 s (both of those: 216 k-points) on 16 vCPUs (AMD EPYC), summing to 39 s.", "r²SCAN relaxation (7 atoms, 432 k-points, 6 steps): 7 s on 16 vCPUs (AMD EPYC).", "r²SCAN single point with band energies (7 atoms, 540 k-points, bands at 732 k-points): 10 s on 16 vCPUs (AMD EPYC).", "Together these used 23 vCPU-minutes."]}}